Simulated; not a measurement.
{"material": "amorphous Zn₆₃Sn₂₉Al₈ oxide", "family": "amorphous oxide semiconductors", "design": {"base": "Zn", "second": "Sn", "second_percent": 29, "third": "Al", "third_percent": 8, "fourth": null, "fourth_percent": 0}, "nominal_atomic_percent": {"Al": 3.43, "O": 57.08, "Sn": 12.45, "Zn": 27.04}, "method": "One cell of this glass, which learned potentials quenched from the melt and DFT then relaxed. One cell's values scatter about the glass's. Springs kept the hot anions from pairing. So fast a quench leaves more disorder than a real glass has, and the composition may really crystallise or unmix. VASP then calculated the cells in r²SCAN+rVV10 at one k-point, without spin. A cell counts as relaxed if no force is over 0.15 eV/Å. A learned potential proposes how the ions follow a strain or a field, and directions in which it slides are pinned. That can leave one cell's modulus a fifth too high. The moduli are Voigt's averages, an upper bound. Neighbours are counted within 1.32 times the cation's usual distance to its three nearest anions, and their means are over the cations. The mean bond length averages each kind of bond's median. The formation energy is from the elements' crystals and molecules, whose runs had their own cutoff and k-meshes, with no correction. The electrons' responses are plain r²SCAN's. The spectrum is of independent electrons on a finer mesh, with the empty bands raised by HSE06's shift. Tauc's line is fitted where α is 30,000 to 200,000 per cm, and no gap is given where it ends well below the cells' lowest transitions. The index is at 633 nm, from ε∞ in a finite field, with that spectrum's dispersion.", "check_against_measurements": {"summary": "Against measurements on dense films and bulk glasses of oxides and oxynitrides, this method's mean error, and its root-mean-square error in a change, were: density 1% low and 5% (45 cases); Young's modulus 18% low and 21% (29 cases); index 1% high and 3% (34 cases); dielectric constant κ 3% low and 37% (76 cases); Tauc gap 13% low and 23% (31 cases, and 1 with no value). Over amorphous materials of all sorts, they were 1% high and 2% for 50 bond lengths, and 1% high and 13% for 53 coordination numbers. No formation energy or thermal conductivity was compared.", "properties": {"density": {"bar": "met", "least_change_taken_as_resolved": "12%"}, "Young's modulus": {"bar": "missed, with an error in a change of 21% (23% among films), against a bar of 11% and 64% for predicting no change", "least_change_taken_as_resolved": "26%"}, "refractive index": {"bar": "missed, with an error in a change of 4.1% among films, against a bar of 3.5% and 19% for predicting no change", "least_change_taken_as_resolved": "7%"}, "dielectric constant κ": {"bar": "missed, with an error in a change of 37% (45% among films), against a bar of 15% and 90% for predicting no change", "least_change_taken_as_resolved": "57%"}, "mean bond length": {"bar": "missed, with an error in a change of 2.7% among films, against a bar of 2% and 22% for predicting no change", "least_change_taken_as_resolved": "4%"}, "mean coordination number": {"bar": "missed, with an error in a change of 13% (15% among films), against a bar of 10% and 69% for predicting no change", "least_change_taken_as_resolved": "17%"}}}, "atoms_in_the_cell": {"Al": 4, "O": 57, "Sn": 12, "Zn": 27}, "density_g_per_cm3": 5.593, "youngs_modulus_gpa": 102.319, "mean_coordination": 4.605, "mean_bond_length_angstrom": 1.992, "formation_energy_ev_per_atom": -1.782, "bulk_modulus_gpa": 102.643, "shear_modulus_gpa": 38.354, "failures": [], "structure_from_the_learned_potential": {"cubic_cell_side_angstrom": 10.778, "positions_angstrom": {"Al": [[3.932, 5.205, 7.434], [2.629, 10.465, 2.794], [6.785, 6.634, 0.395], [7.708, 0.847, 5.899]], "O": [[7.962, 9.967, 4.979], [10.735, 4.707, 9.633], [0.934, 10.744, 3.407], [10.44, 9.18, 6.34], [5.617, 4.794, 7.755], [1.554, 10.054, 9.144], [5.278, 10.591, 10.295], [10.711, 3.463, 6.442], [8.347, 4.984, 7.574], [7.649, 7.547, 1.592], [0.045, 7.362, 8.78], [4.556, 1.082, 6.778], [6.004, 7.052, 3.879], [3.148, 3.295, 1.998], [2.076, 8.551, 6.213], [10.31, 7.758, 0.517], [1.624, 0.984, 6.408], [10.26, 4.761, 2.697], [8.453, 2.632, 9.401], [3.635, 0.693, 3.799], [3.476, 6.624, 8.371], [6.59, 1.232, 4.458], [8.747, 7.385, 3.982], [9.444, 0.971, 6.47], [2.915, 0.248, 1.118], [9.692, 1.848, 3.815], [2.496, 7.843, 0.19], [4.021, 6.224, 5.975], [7.984, 4.456, 4.301], [5.924, 2.186, 9.068], [7.365, 2.616, 6.344], [0.717, 2.38, 1.242], [4.123, 6.236, 2.283], [5.287, 7.553, 0.242], [7.154, 0.007, 7.401], [4.38, 9.259, 8.324], [0.331, 1.97, 9.256], [5.181, 9.038, 5.607], [8.829, 2.261, 1.315], [2.631, 4.008, 7.21], [1.63, 5.557, 1.072], [1.559, 3.018, 4.281], [0.013, 5.945, 5.846], [1.944, 5.648, 3.739], [6.704, 5.13, 1.457], [3.096, 1.791, 9.287], [4.942, 3.948, 3.856], [5.561, 2.42, 1.066], [0.188, 10.64, 0.524], [3.121, 8.768, 2.93], [9.277, 10.042, 8.991], [5.707, 9.981, 2.432], [4.418, 4.678, 10.556], [0.43, 7.921, 3.098], [7.594, 6.363, 9.687], [7.578, 7.757, 6.895], [8.92, 10.196, 2.28]], "Sn": [[5.439, 0.253, 8.367], [0.172, 1.796, 5.367], [7.028, 8.242, 5.074], [1.695, 0.96, 10.425], [2.246, 7.148, 2.184], [1.343, 4.058, 2.409], [9.352, 8.259, 2.198], [10.724, 9.112, 9.912], [10.291, 0.889, 2.131], [3.874, 8.073, 6.835], [4.867, 4.324, 1.721], [7.126, 3.444, 8.072]], "Zn": [[9.333, 5.917, 9.049], [7.236, 2.215, 0.152], [9.193, 4.635, 5.885], [0.436, 7.458, 6.882], [1.521, 4.655, 5.55], [2.991, 2.022, 7.303], [3.785, 6.444, 10.296], [4.941, 0.545, 1.298], [4.358, 5.874, 4.182], [4.922, 0.144, 5.071], [8.863, 3.449, 2.894], [9.488, 1.136, 8.446], [7.467, 5.967, 3.109], [8.684, 9.379, 7.26], [1.254, 10.096, 7.23], [0.746, 3.621, 8.21], [0.575, 9.194, 4.636], [10.529, 6.226, 3.975], [7.267, 10.696, 3.186], [0.9, 6.351, 10.304], [6.842, 6.364, 7.913], [4.404, 2.861, 10.093], [5.183, 8.155, 2.26], [6.497, 3.19, 4.693], [4.062, 9.047, 10.306], [3.479, 2.543, 3.807], [10.063, 3.125, 10.628]]}}, "structure_relaxed_by_dft": {"cubic_cell_side_angstrom": 10.772, "positions_angstrom": {"Al": [[3.926, 5.207, 7.438], [2.63, 10.459, 2.793], [6.783, 6.642, 0.392], [7.704, 0.851, 5.896]], "O": [[7.951, 9.963, 4.984], [10.73, 4.695, 9.622], [0.938, 10.745, 3.405], [10.432, 9.172, 6.331], [5.61, 4.795, 7.765], [1.562, 10.036, 9.14], [5.318, 10.585, 10.303], [10.706, 3.447, 6.431], [8.344, 4.979, 7.563], [7.628, 7.565, 1.596], [0.054, 7.35, 8.778], [4.568, 1.086, 6.772], [5.991, 7.041, 3.882], [3.145, 3.288, 1.987], [2.075, 8.548, 6.188], [10.295, 7.744, 0.526], [1.629, 0.971, 6.39], [10.256, 4.757, 2.707], [8.455, 2.627, 9.39], [3.636, 0.691, 3.797], [3.45, 6.63, 8.365], [6.592, 1.238, 4.452], [8.737, 7.371, 3.983], [9.438, 0.97, 6.46], [2.923, 0.24, 1.114], [9.686, 1.85, 3.806], [2.48, 7.86, 0.193], [4.029, 6.224, 5.982], [7.97, 4.451, 4.29], [5.923, 2.194, 9.073], [7.358, 2.617, 6.342], [0.721, 2.374, 1.24], [4.116, 6.24, 2.271], [5.283, 7.559, 0.229], [7.155, 0.016, 7.407], [4.358, 9.273, 8.325], [0.341, 1.959, 9.247], [5.175, 9.033, 5.609], [8.818, 2.25, 1.309], [2.627, 4.007, 7.207], [1.624, 5.552, 1.077], [1.559, 3.009, 4.271], [0.009, 5.933, 5.851], [1.957, 5.644, 3.745], [6.693, 5.138, 1.45], [3.113, 1.752, 9.271], [4.925, 3.954, 3.854], [5.562, 2.429, 1.079], [0.198, 10.623, 0.53], [3.119, 8.764, 2.938], [9.283, 10.023, 8.99], [5.706, 9.974, 2.443], [4.4, 4.678, 10.547], [0.432, 7.918, 3.097], [7.597, 6.351, 9.683], [7.56, 7.754, 6.89], [8.921, 10.189, 2.279]], "Sn": [[5.438, 0.259, 8.373], [0.176, 1.783, 5.352], [7.015, 8.24, 5.067], [1.699, 0.953, 10.417], [2.236, 7.151, 2.177], [1.343, 4.051, 2.408], [9.342, 8.253, 2.206], [10.732, 9.095, 9.918], [10.284, 0.891, 2.124], [3.868, 8.076, 6.836], [4.859, 4.327, 1.719], [7.125, 3.446, 8.072]], "Zn": [[9.334, 5.917, 9.024], [7.226, 2.21, 0.139], [9.185, 4.618, 5.872], [0.441, 7.451, 6.875], [1.513, 4.644, 5.544], [2.992, 2.015, 7.284], [3.781, 6.454, 10.284], [4.946, 0.555, 1.31], [4.317, 5.879, 4.181], [4.927, 0.144, 5.065], [8.846, 3.447, 2.884], [9.484, 1.123, 8.438], [7.454, 5.964, 3.109], [8.674, 9.372, 7.256], [1.237, 10.088, 7.232], [0.747, 3.613, 8.196], [0.618, 9.189, 4.644], [10.518, 6.23, 3.983], [7.273, 10.704, 3.176], [0.894, 6.331, 10.298], [6.835, 6.362, 7.907], [4.389, 2.861, 10.081], [5.186, 8.147, 2.26], [6.479, 3.196, 4.696], [4.056, 9.063, 10.31], [3.48, 2.541, 3.8], [10.055, 3.116, 10.612]]}}, "run_times": ["melt and quench on the learned potential PET-MAD-S 1.6 (with VASP's single points, to correct its pressure), 6 runs (98 to 100 atoms): 1,788 to 4,155 s each on 16 vCPUs (AMD EPYC, Intel Xeon).", "r²SCAN+rVV10 relaxation in VASP, 6 runs (98 to 100 atoms): 504 to 2,547 s each on 16 vCPUs (AMD EPYC, Intel Xeon).", "r²SCAN response to a field in VASP, 4 runs (98 to 100 atoms): 1,712 to 3,609 s each on 16 vCPUs (AMD EPYC).", "r²SCAN+rVV10 force constants in VASP, 4 runs (98 to 100 atoms): 1,232 to 4,808 s each on 16 vCPUs (AMD EPYC, Intel Xeon).", "r²SCAN+rVV10 elastic constants in VASP, 6 runs (98 to 100 atoms): 2,276 to 3,600 s each on 16 vCPUs (AMD EPYC, Intel Xeon).", "HSE06 levels in VASP, 4 runs (98 to 100 atoms): 301 to 503 s each on 16 vCPUs (AMD EPYC, Intel Xeon).", "r²SCAN optical spectrum in VASP, 4 runs (98 to 100 atoms): 1,115 to 2,644 s each on 16 vCPUs (AMD EPYC, Intel Xeon)."]}